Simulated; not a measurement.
{"formula": "VCl3", "space_group": "P-1", "property": "magnetic ground state among collinear orders", "method": {"name": "r²SCAN+U+rVV10 (U = 1 eV on V)", "program": "dft", "known_error": "On oxides and halides with a U in our tests, it told rightly whether a magnet has a net moment or is an antiferromagnet in 158 of 184, missed measured ordered moments by 0.3 μB on average, and gave an order to 10 of 11 that really have none. Its competing phases and elements may have used one too. Put on one zero, their energies agreed within 0.13 meV per atom in nine of ten, but about one magnetic run in fifty ended in another state."}, "notes": ["The moments are spins alone, and a site's is that within a sphere whose radius is about 0.4 of its atom's shortest bond.", "In our tests on five chlorides and bromides, the gap in r²SCAN with a U was up to 1.5 eV too narrow.", "With a U, an order of the d orbitals can distort a crystal far more than it really does."], "caution": "Some of these results are doubtful; see the notes after them.", "structure": {"cell": {"a": 6.045, "b": 6.046, "c": 6.729, "alpha": 64.07, "beta": 63.37, "gamma": 61.17}, "sites": [["V", "2i", 0.1708, 0.171, 0.0005], ["Cl", "2i", 0.0661, 0.4189, 0.2364], ["Cl", "2i", 0.2229, 0.9326, 0.7671], ["Cl", "2i", 0.4251, 0.7763, 0.2366]], "relaxed_in": "r²SCAN+U+rVV10 (U = 1 eV on V)", "starting_structure": "a measured one from the Crystallography Open Database"}, "values": {"magnetic_order": "antiferromagnetic", "kind_of_order_is_decided_in_this_method": true, "net_moment_μB_per_formula_unit": 0.0, "site_moments_μB": {"V": [1.75, -1.75]}, "list_of_orders": [{"order": "the ground state's order (spins opposed in none of the V–V pairs at 3.49 Å, all at 3.55 Å and none at 5.78 Å)", "energy_meV_per_magnetic_atom": -1.7}, {"order": "spins opposed in none of the V–V pairs at 3.49 Å, all at 3.55 Å and all at 5.78 Å", "energy_meV_per_magnetic_atom": -1.6}, {"order": "parallel spins", "energy_meV_per_magnetic_atom": 0}, {"order": "spins opposed in none of the V–V pairs at 3.49 Å, none at 3.55 Å and all at 5.78 Å", "energy_meV_per_magnetic_atom": 0.3}, {"order": "spins opposed in all of the V–V pairs at 3.49 Å, all at 3.55 Å and all at 5.78 Å", "energy_meV_per_magnetic_atom": 12.2}]}, "ground_state": {"method": "r²SCAN+U+rVV10", "program": "dft", "energy_above_hull_meV_per_atom": 0}, "notes_on_the_results": {"notes": ["By their coarse meshes of k-points, the list's energies can be several meV off.", "The crystal's relaxation began in space group R-3 with 8 atoms in the primitive cell, and didn't keep that symmetry.", "Spins are parallel out to 3.49 Å, and opposed in all of the V–V pairs at 3.56 Å. The spins form (111) layers 1.6 to 3.4 Å apart, two up and two down.", "This is the lowest state found from 17 collinear starts. The list's distances and energies, per V, are from rougher runs with fewer k-points, on the structure relaxed from parallel spins. With the two compared states relaxed and with the full k-points, this state lies 2.0 meV per V below parallel spins. The list leaves out further states, from +5.0 up.", "The electrons with a U may settle in several states, and this is the lowest that a search found in this cell. The orbitals with a U have less symmetry than the starting structure, and the atoms were free to follow. A run that starts from free atoms' orbitals, with high parallel spins, ends instead in another insulating state. That lies 57 meV per atom above the lowest state that a search of the orbitals finds, with both on a starting guess that a learned potential had relaxed and DFT hadn't."]}}